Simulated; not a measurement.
{"formula": "CsAcMo2O8", "space_group": "P-3m1", "property": "lattice thermal conductivity", "of": {"temperature_K": 600}, "method": {"name": "the phonons' Boltzmann equation with three-phonon, four-phonon and isotope scattering, and wave-like tunnelling between branches, on forces from r²SCAN", "program": "The DFT code, phono3py 4.13 and FourPhonon 1.3, with our own scripts for the force constants", "known_error": "In our tests near 300 K, some in PBEsol, crystals that were too anharmonic for this method or had imaginary modes came out at 0.3 to 4 times the measured value."}, "notes": ["The crystal is taken as perfectly ordered, and any mixing of its elements on one kind of site, as in a solid solution, would usually lower the conductivity, and greatly if their masses differ widely.", "An element's sites are numbered in the order in which the structure lists them.", "Ac is taken as one isotope, and the defects that radioactive decay leaves in a real crystal, which lower its conductivity, are left out.", "Wavevectors q are in the reciprocal axes of the conventional cell.", "The vibrations are calculated without spin–orbit coupling, which can shift them with such heavy atoms.", "The remaining notes are on the crystal's structure and ground state.", "In a wide-gap oxide of Ti, V, Nb, Ta, Mo or W, the gap in r²SCAN is typically 0 to 15% below the measured edge of absorption, by our tests."], "caution": "Some of these results are doubtful; see the notes after them.", "values": {"conductivity_W_per_m_K": null}, "structure": {"cell": {"a": 6.225, "c": 8.456}, "sites": [["Cs", "1a", 0, 0, 0], ["Ac", "1b", 0, 0, 0.5], ["Mo", "2d", "1/3", "2/3", 0.2424], ["O", "2d", "1/3", "2/3", 0.0388], ["O", "6i", 0.1772, 0.8228, 0.3121]], "relaxed_in": "r²SCAN", "starting_structure": "a calculated one from the Alexandria database"}, "ground_state": {"method": "r²SCAN", "program": "dft", "energy_above_hull_meV_per_atom": 44, "magnetic_order": "none"}, "notes_on_the_results": {"notes": ["The conductivity isn't settled, since at 600 K the calculated widths of its phonons are on average 66.2% of their frequencies, counting none as over 100%, and we trust this perturbation theory only up to 8%. Without four-phonon scattering, whose calculated rates are unsure once they are so high, the mean width would be 20.8%. The fitted force constants give no imaginary phonon.", "The solution itself came to 1.05 W/(m K), as a mean over directions. That and the figures below may be far off, and count as no values. In our tests, crystals that were too anharmonic mostly came out at 0.4 to 0.9 times their measured conductivities, but CuI at 4 times. The force constants were fitted to the forces in 90 randomly displaced supercells, with Born charges found by perturbation theory with r²SCAN.", "By direction, the solution came to 1.00 W/(m K) in the plane of a and b, and 1.15 along c.", "The heat capacity is 1.61 MJ/(m³ K). In displacements as large as classical thermal motion's, the cubic forces are 22% of the harmonic ones. The strongest bonds set that figure, which says little of a loosely held atom. Over all the modes, most of which carry little heat, the phonons' widths are on average 66.2% of their frequencies, and would be 20.8% without four-phonon scattering. Four-phonon collisions make 88% of the scattering of those that carry the heat.", "Half of the heat is carried by phonons below 150 cm⁻¹, and nine tenths below 842, in a spectrum that reaches 964 and whose widest gap runs from 363 to 782. Half is carried by free paths of over 0.08 nm, in modes that hold 5.0% of the heat capacity. Half is carried by phonons that are faster than 1.4 km/s, and half by those that live longer than 0.05 ps. These medians follow whichever modes still carry the heat, so more scattering can raise them.", "By frequency, in steps of 100 cm⁻¹ from zero, the shares of the heat are 44, 11, 5, 17, 0, 0, 0, 2 and 19%, with 2% above 900. By branch, counted from the lowest at each wavevector, the first 6 carry 7, 10, 12, 4, 6 and 1%, and the other 30 together 60%.", "These are the 8 modes with the largest shares of the heat on this mesh of 847 wavevectors, each with its number of equivalent wavevectors, its frequency, speed and lifetime, and their joint share: branch 3 at q = (1/11, 0, 0), ×6, 18 cm⁻¹, 3.1 km/s, 0.55 ps, 6.4%; branch 32 at q = (1/11, 0, 1/7), ×6, 822 cm⁻¹, 10.0 km/s, 0.04 ps, 2.3%; branch 1 at q = (1/11, 0, 0), ×6, 8 cm⁻¹, 1.4 km/s, 0.79 ps, 1.9%; branch 32 at q = (0, 1/11, 1/7), ×6, 822 cm⁻¹, 10 km/s, 0.03 ps, 1.8%; branch 2 at q = (1/11, 1/11, 1/7), ×12, 17 cm⁻¹, 1.7 km/s, 0.32 ps, 1.6%; branch 32 at q = (1/11, 1/11, 1/7), ×12, 844 cm⁻¹, 6.7 km/s, 0.02 ps, 1.2%; branch 3 at q = (0, 1/11, 1/7), ×6, 20 cm⁻¹, 2.4 km/s, 0.18 ps, 1.1%; branch 3 at q = (0, 0, 1/7), ×2, 14 cm⁻¹, 2.4 km/s, 0.38 ps, 1.0%. The modes nearest Γ also stand for the longer waves that the mesh misses, so their shares, and those of the lowest frequencies, depend on the mesh. The four-phonon rates are sampled at random, so the lifetime and share of a mode that is scattered mostly that way can be far off.", "It would be 23% higher without four-phonon scattering, the same with one isotope of each element, and the same by relaxation times. Tunnelling between modes gives 99% of it, or 1.0 W/(m K), which is left out of the shares of the heat above. In grains of 100 nm, whose walls scatter every phonon, it is 1.05 W/(m K), or 100% as much. That includes 1.0 W/(m K) of tunnelling, which was calculated again with the walls' scattering added to the modes' widths. Of the heat in those grains, tunnelling aside, half is carried below 150 cm⁻¹ and nine tenths below 842, and the lowest three branches carry 30%. With tunnelling, the conductivity within such a grain is 1.00 W/(m K) along a, 1.00 along b and 1.15 along c. Tunnelling isn't calculated again for the mean values without four-phonon scattering and with one isotope of each element, but is held at 1.0 W/(m K).", "By the fitted force constants, the lowest optical mode at Γ is 29 cm⁻¹, moving the atoms mostly perpendicular to c, with 68% of its kinetic energy on Cs, 15% on Ac and 15% on O; and the lowest mode of the waves that double the cell, at L, is 11 cm⁻¹, moving the atoms mostly perpendicular to c, with 71% of its kinetic energy on Cs and 23% on O (21% on O2). Under 40 cm⁻¹ the fit can be off by tens of cm⁻¹, and can hide a weak instability. A mode can be low because its atoms are heavy, so these shares needn't show which atom is held most loosely.", "At 600 K its phonons are strongly damped. Heat then also shifts their frequencies, which is left out, and can change the value by a third or more. The widths and the four-phonon share may be too high, and the conductivity too low, since the crystal has stiff bonds, with phonons up to 964 cm⁻¹, and where such bonds swing, as in a molecular ion, this method can overstate four-phonon scattering.", "In its harmonic spectrum, by frozen waves, a mode at Γ or on the zone's boundary is too soft, beside the calculation's noise, to be sure of its frequency or that it's real.", "The remaining notes are on the crystal's structure and ground state.", "The crystal lies 44 meV per atom above another structure of this formula, one built by analogy with a form of CsPrMo₂O₈, in space group Pccm."]}, "run_times": {"this_property": ["Drawing of randomly displaced supercells: 1 s on 4 vCPUs (AMD EPYC).", "r²SCAN single point, 42 runs (60 atoms): from 18 s (4 k-points) to 90 s (6 k-points) on 16 vCPUs, summing to 31 min.", "r²SCAN single point, 52 runs: from 72 s (36 atoms, 4 k-points) to 3.0 min (60 atoms, 2 k-points) on 4 vCPUs (Intel Xeon), summing to 1.9 h.", "r²SCAN DFPT permittivity and Born charges with their ground state (12 atoms, 36 k-points, 48-point k-mesh for the field's response in a reduced basis, 192-point k-mesh for the sum of the electric susceptibility): 2.5 min on 16 vCPUs (Intel Xeon).", "phono3py and FourPhonon, phonon Boltzmann transport with three-phonon scattering and randomly sampled four-phonon processes, after a fit of force constants to given forces (12 atoms, 847 three-phonon q-points): 4.7 min on 16 vCPUs (AMD EPYC).", "Together these used 18 vCPU-hours."]}}